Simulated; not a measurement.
{"material": "A free film of polar orthorhombic (Pca2₁) ZrO2 with (101) faces, 8 layers of cations thick, at its crystal's own lattice, with 1 × (F⁻ added on the polarisation's positive face and H⁺ added on its negative one) in the cell", "series": ["A free film of polar orthorhombic (Pca2₁) ZrO2 with (101) faces, 8 layers of cations thick, at its crystal's own lattice. What changes is what cancels the polarisation's bound charge.", "A free film of a compound in the phase polar orthorhombic (Pca2₁) with (101) faces, 8 layers of cations thick, at its crystal's own lattice, with 1 × (F⁻ added on the polarisation's positive face and H⁺ added on its negative one) in the cell. What changes is the compound."], "method": "Plane-wave PAW DFT in VASP 6.6.1, with static nuclei and a 600 eV cutoff, on a neutral periodic film of Zr16O32HF with 14 Å of vacuum and a dipole correction. It was cut from the crystal's r²SCAN+rVV10 structure (indexed on a cell of 5.273, 5.062 and 5.085 Å at 90.0°, 90.0° and 90.0°), with a face of 5.062 × 7.325 Å at 90.0°. Energies are on a 2×1 k-mesh that is shifted off Γ. Levels are on a 2×2 one with Γ, which can miss a band's edge, and so are HSE06's energies, as differences from r²SCAN+rVV10's. One-shot HSE06 is HSE06's energy and levels on r²SCAN+rVV10's orbitals, without self-consistency. There is no vibrational energy, substrate or electrode. The learned potential PET-MAD, with an electrostatic term of ours, relaxed 738 arrangements of a face on 1 cut of the crystal, with the inside held, and then 46 whole films. With its steps, r²SCAN+rVV10 relaxed 2 structures, and this is the lowest that keeps the phase. The others ended +0.27 eV from it. No larger cell was searched, and no other phase unless the film fell into it. Every atom was free, with no symmetry. The other functionals' values are single points on that structure and on its crystal's. By our own marks, a film keeps its phase if at most a twentieth of its middle layers' bonds break, as few are new, and as vectors they lie within 0.35 Å of the crystal's on average. A bond that moves by over 1.2 Å counts as broken.", "known_errors": ["We have no measured energy for this sort of ending.", "The crystals' ionisation energies in HSE06, one-shot or self-consistent, against 9 from photoemission on oxides and GaN: 7% off on average (our mark is 10%), and 3 are too large in size; the changes between them are 71% off (mark 50%), and 24 of 27 go the right way. This missed our marks.", "A search with twice the effort, from another seed, found a lower form, by over 0.02 J/m², in 3 of 34 films with an ending or moved ions that keep their phase. The largest gain was 0.09 J/m², or 8% of their mean surface energy.", "The records give the forms so found, but a film with no such start may have missed as much.", "With hydrogen on the faces, the levels depend on which of several nearly tied arrangements is lowest. In 33 of our first 94 watered films with several forms, those within 0.1 eV of each other differed by over 0.5 eV in the vacuum's step, and by up to 1.9 eV, or 30% of an ionisation energy.", "In PBEsol, Quantum ESPRESSO's energies for each area differ from VASP's by 1.1% on average, in 82 of our bare films.", "On average over the 319 of our bare ZrO2 films that had both, one-shot HSE06 differs from self-consistent HSE06 by 0.2% in the energy for each area, +0.05 eV (+0.6%) in the ionisation energy and +0.12 eV (+2.4%) in the gap."], "doubts": ["Some of these results are doubtful; see the notes after them."], "thickness_at_the_crystal's_density_nm": 1.46, "r²SCAN+rVV10_phase": "Of the 81 bonds that its middle has as cut, it has broken 0, and it has made 0 new. As vectors they lie 0.12 Å from the crystal's. The coordination there is 6.8. So it keeps its phase.", "energies": {"about": "The film's energy over that of its crystal and the gases, for the area of its two faces, so it's their mean. The cell takes up 1 HF, as free molecules at 0 K.", "surface_energy_J_per_m2": {"r²SCAN+rVV10": 1.292, "r²SCAN": 1.087, "PBEsol": 1.046, "LDA": 1.223, "one-shot HSE06": 1.043, "HSE06": 1.041, "spread_as_percent_of_the_main_value": 19}, "the_compound's_usual_phase": "monoclinic (P2₁/c)", "the_film's_energy_over_that_phase's_crystal_and_the_gases_meV_per_cation": {"r²SCAN+rVV10": 408.7, "r²SCAN": 364.4, "PBEsol": 354.9, "LDA": 393.8, "one-shot HSE06": 364.0, "HSE06": 363.9}, "its_own_crystal's_part_of_that_meV_per_cation": {"r²SCAN+rVV10": 34.8, "r²SCAN": 50.0, "PBEsol": 52.3, "LDA": 40.1, "one-shot HSE06": 62.4, "HSE06": 62.7}, "energy_of_the_change_from_the_bare_film_eV": {"for": "each pair of charges", "r²SCAN+rVV10": -3.938, "r²SCAN": -3.769, "PBEsol": -3.415, "LDA": -3.703, "one-shot HSE06": -3.413, "HSE06": -3.41, "methods_agree_on_the_sign": "yes"}}, "r²SCAN+rVV10_stress": {"about": "The film's stress beyond its crystal's, as the mean of its two faces. It's positive where a face would shrink, and x is along the cell's first axis.", "surface_stress_N_per_m": {"xx": 0.79, "yy": 5.11, "xy": -1.3}}, "r²SCAN+rVV10_polarisation": {"the_crystal's_bound_charge_by_formal_charges": "0.91 e on each face of the cell (39 μC/cm²), positive on the bottom", "opposite_charge_of_the_moved_ions_e": 1, "cations'_mean_shift_against_the_anions_along_x_y_and_the_normal_A": {"in_the_crystal": [0.0, -0.201, -0.208], "in_the_film's_middle": [0.002, -0.228, -0.238]}, "about_that_shift": "The film's is the crystal's, plus the mean change in each middle cation's offset from the centre of the 8 anions that are its nearest in the unstrained crystal.", "that_shift_in_the_middle_along_the_crystal's_as_percent_of_it": 114}, "levels_eV": {"the_top's_vacuum_over_the_bottom's": {"r²SCAN+rVV10": -0.66, "r²SCAN": -0.67, "PBEsol": -0.63, "LDA": -0.62, "HSE06": -0.75}, "about_the_edges": "Against the vacuum beside each face. The film's own edges are its last filled and first empty levels, wherever in the film they lie. The crystal's edges are those of the bulk, placed by the mean potential at the middle layers' cations, so they leave out surface states and confinement.", "the_film's_own_edges": {"r²SCAN+rVV10": {"top": {"ionisation_energy": 6.14, "electron_affinity": 2.03}, "bottom": {"ionisation_energy": 6.8, "electron_affinity": 2.69}, "gap": 4.11}, "one-shot HSE06": {"top": {"ionisation_energy": 6.89, "electron_affinity": 1.59}, "bottom": {"ionisation_energy": 7.55, "electron_affinity": 2.25}, "gap": 5.3}, "HSE06": {"top": {"ionisation_energy": 6.78, "electron_affinity": 1.62}, "bottom": {"ionisation_energy": 7.53, "electron_affinity": 2.37}, "gap": 5.16}}, "the_crystal's_edges": {"r²SCAN+rVV10": {"top": {"ionisation_energy": 6.2, "electron_affinity": 1.81}, "bottom": {"ionisation_energy": 6.86, "electron_affinity": 2.47}, "gap": 4.38}, "one-shot HSE06": {"top": {"ionisation_energy": 6.94, "electron_affinity": 1.34}, "bottom": {"ionisation_energy": 7.6, "electron_affinity": 2.0}, "gap": 5.6}, "HSE06": {"top": {"ionisation_energy": 6.82, "electron_affinity": 1.32}, "bottom": {"ionisation_energy": 7.57, "electron_affinity": 2.07}, "gap": 5.5}}, "change_in_the_crystal's_ionisation_energy_from_the_bare_film_as_the_faces'_mean": {"r²SCAN+rVV10": -0.26, "one-shot HSE06": -0.26, "HSE06": -0.29, "methods_agree_on_the_sign": "yes"}}, "r²SCAN+rVV10_structure": {"about": "Coordinations are Hoppe's effective ones, with their weighted bond lengths. An anion's charge is Bader's, with its hydrogens'. A face's anions are those down to 1.2 Å under its outer layer of cations.", "space_group_within_0.05_A": "P1", "its_cut_leaves_two_like_faces": false, "the_crystal": {"coordination": 6.8, "bond_A": 2.148, "bader_charge_e": 2.68, "anions": ["4 O on 3 cations at 2.12 Å, -1.33 e", "4 O on 4 cations at 2.19 Å, -1.35 e"]}, "layers_of_cations_from_the_top": {"coordination": [5.0, 6.4, 6.8, 6.7, 6.7, 6.8, 6.6, 5.1], "bond_A": [2.078, 2.14, 2.148, 2.15, 2.151, 2.16, 2.169, 2.074], "bader_charge_e": [2.61, 2.68, 2.68, 2.68, 2.68, 2.68, 2.67, 2.63]}, "spacings_between_them_A": [1.639, 1.923, 1.797, 1.839, 1.829, 1.839, 1.674], "their_changes_from_the_crystal's_percent": [-10.4, 5.1, -1.8, 0.5, 0.0, 0.5, -8.5], "each_face's_anions_and_any_foreign_ones_inside": {"top": ["1 O on 2 cations at 1.98 Å, -1.25 e", "3 O on 3 cations at 2.16 Å, -1.32 e", "1 OH on 2 cations at 2.25 Å, -0.72 e"], "bottom": ["1 F on 2 cations at 2.25 Å, -0.78 e", "1 O on 2 cations at 2.03 Å, -1.27 e", "3 O on 3 cations at 2.17 Å, -1.32 e"]}, "cell_A": [[5.062, 0.0, 0.0], [0.0, 7.325, 0.0], [0.0, 0.0, 28.7]], "fractional_positions": {"H": "0.0908 0.9693 0.7557", "O": "0.8996 0.9712 0.7537; 0.5686 0.4699 0.7248; 0.0646 0.6006 0.7174; 0.4662 0.9944 0.7160; 0.0626 0.2236 0.6863; 0.4591 0.7281 0.6574; 0.9240 0.8537 0.6554; 0.5278 0.2496 0.6528; 0.9306 0.4882 0.6219; 0.5398 0.9881 0.5940; 0.0706 0.1132 0.5917; 0.4653 0.5066 0.5890; 0.0722 0.7493 0.5587; 0.4590 0.2471 0.5297; 0.9246 0.3746 0.5273; 0.5364 0.7651 0.5258; 0.9169 0.0110 0.4966; 0.5403 0.5045 0.4659; 0.0782 0.6413 0.4652; 0.4545 0.0255 0.4614; 0.0872 0.2696 0.4340; 0.9135 0.9141 0.4035; 0.4586 0.7725 0.4028; 0.5472 0.2789 0.3947; 0.9092 0.5414 0.3760; 0.0773 0.1964 0.3408; 0.4442 0.5541 0.3369; 0.5468 0.0271 0.3309; 0.1010 0.8358 0.3186; 0.8658 0.5369 0.2848; 0.4077 0.3149 0.2708; 0.3615 0.8170 0.2443", "Zr": "0.7146 0.2154 0.7163; 0.7379 0.7416 0.7132; 0.2535 0.4786 0.6642; 0.2700 0.0000 0.6511; 0.7303 0.7284 0.5948; 0.7322 0.2645 0.5864; 0.2636 0.9906 0.5316; 0.2667 0.5206 0.5244; 0.7330 0.2459 0.4668; 0.7304 0.7824 0.4611; 0.2681 0.5048 0.4063; 0.2683 0.0445 0.3941; 0.7509 0.7663 0.3462; 0.7212 0.3149 0.3261; 0.2543 0.0509 0.2787; 0.2444 0.5896 0.2768", "F": "0.8865 0.1394 0.2596"}}, "notes_on_the_results": {"doubts": ["The bare film that its change counts from is only metastable, 0.24 J/m² over one that has left the phase, in r²SCAN+rVV10."]}, "run_times": ["a crystal's r²SCAN+rVV10 relaxation in VASP, with steps from PET-MAD, 2 runs (12 atoms): 274 to 1,361 s each on 16 vCPUs (AMD EPYC).", "a search of the faces with the learned potential PET-MAD, 5 runs (48 to 50 atoms): 233 to 697 s each on 16 vCPUs (AMD EPYC, Intel Xeon).", "a film's r²SCAN+rVV10 relaxation in VASP, with steps from PET-MAD, 11 runs (48 to 50 atoms): 327 to 2,246 s each on 16 vCPUs (AMD EPYC, Intel Xeon).", "relaxations with the learned potential PET-MAD, 5 runs (48 to 50 atoms): 37 to 98 s each on 8 vCPUs (AMD EPYC, Intel Xeon).", "a film's single points in VASP, in r²SCAN+rVV10, r²SCAN, PBEsol and the LDA, with Bader's charges by critic2, 2 runs (48 to 50 atoms): 730 to 764 s each on 16 vCPUs (AMD EPYC).", "a film's one-shot HSE06 single point in VASP, after one in r²SCAN+rVV10, 2 runs (48 to 50 atoms): 880 to 967 s each on 16 vCPUs (AMD EPYC).", "a film's HSE06 single point in VASP, after one in r²SCAN+rVV10, 2 runs (48 to 50 atoms): 4,634 to 4,817 s each on 32 vCPUs (Intel Xeon).", "a crystal's single points in VASP, in r²SCAN+rVV10, r²SCAN, PBEsol and the LDA, with Bader's charges by critic2 (12 atoms): 180 s on 8 vCPUs (AMD EPYC).", "a crystal's one-shot HSE06 single point in VASP, after one in r²SCAN+rVV10, 3 runs (12 atoms): 143 to 197 s each on 8 vCPUs (AMD EPYC, Intel Xeon).", "a crystal's HSE06 single point in VASP, after one in r²SCAN+rVV10, 3 runs (12 atoms): 1,148 to 1,358 s each on 32 vCPUs (AMD EPYC).", "a crystal's single points in VASP, in r²SCAN+rVV10, r²SCAN, PBEsol and the LDA, with Bader's charges by critic2, 2 runs (12 atoms): 179 to 240 s each on 16 vCPUs (AMD EPYC).", "a molecule's r²SCAN+rVV10 relaxation in VASP, and its single points in the other functionals (2 atoms): 496 s on 16 vCPUs (AMD EPYC)."]}